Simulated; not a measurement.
{"formula": "Cu2MnAlTe4", "space_group": "I-42m", "property": "orbital make-up of the electronic states", "method": {"name": "r²SCAN+rVV10, with Löwdin's projections of the states", "program": "our DFT code", "known_error": "In our tests on 61 crystals, our DFT code and VASP agreed within 0.05 eV on a centre and 1 point on a share nine times in ten, but another choice of orbitals often changes a share by 10 to 60% of itself, and typically moves a centre by 0.1 eV, or by 0.3 for an early metal's d and 0.7 for a metal's p."}, "notes": ["Our DFT code projects the states on free atoms' orbitals, made orthogonal by Löwdin's method, and our own script averages over energy, so counts and shares are approximate.", "A shell's centre is the mean energy of the middle 80% of its filled states, over all its element's atoms, and its marks are the means around their 10% and 90% points. Its count includes its share of the bonds, so a formally empty shell has one too.", "Energies are from the Fermi level, and states are counted down to −12 eV, or −17 for Al 3p, Te 5s and Te 5p. A shell may have gaps between its marks, so its centre is a mean and needn't be a level. Weight in a distant band can pull a mark far out, and the centre too.", "Densities of states are of both spins, and are converged to about 5%, except beside narrow peaks and in dips. Those at the Fermi level are averaged over about 0.1 eV, so beside a steep edge they take in its tail.", "The rest of the states lies in shells that aren't named, such as most elements' outer s, or in no orbital, as between the atoms. Most metals' empty p shells aren't projected on, so their neighbours' counts and shares take in part of that weight.", "These states are calculated without spin–orbit coupling, which would split Te 5p.", "The remaining notes are on the crystal's structure and ground state.", "r²SCAN+rVV10 can give a metal moments that are too large, or that the real one lacks, and can choose the wrong order."], "values": {"filled_shells": {"Cu 3d": {"electrons_per_atom": 9.8, "centre_eV": -2.23, "lower_mark_eV": -3.3, "upper_mark_eV": -1.0}, "Mn 3d": {"electrons_per_atom": 5.4, "centre_eV": -3.24, "lower_mark_eV": -4.1, "upper_mark_eV": -1.5}, "Al 3p": {"electrons_per_atom": 1.8, "centre_eV": null, "lower_mark_eV": null, "upper_mark_eV": -1.3}, "Te 5s": {"electrons_per_atom": 1.7, "centre_eV": -11.34, "lower_mark_eV": -11.9, "upper_mark_eV": -8.2}, "Te 5p": {"electrons_per_atom": 4.6, "centre_eV": -2.85, "lower_mark_eV": -4.9, "upper_mark_eV": -0.6}}, "states_at_the_fermi_level_per_eV_per_atom": 0.36, "mean_states_per_eV_per_atom_in_ranges_from_the_fermi_level": {"−1.5 to 0 eV": 0.83, "−0.3 to 0 eV": 0.47, "0 to 0.3 eV": 0.28, "0 to 1.5 eV": 0.089}, "shares_at_the_fermi_level_percent": {"Te 5p": 63, "Cu 3d": 25, "Mn 3d": 5, "Al 3p": 2, "Te 5s": 1, "the rest": 5}, "states_at_the_fermi_level_per_eV_per_atom_of_its_element": {"Cu 3d": 0.36, "Mn 3d": 0.15, "Al 3p": 0.045, "Te 5s": 0.007, "Te 5p": 0.45}}, "structure": {"cell": {"a": 6.026, "c": 11.99}, "sites": [["Cu", "4d", 0, 0.5, 0.25], ["Mn", "2a", 0, 0, 0], ["Al", "2b", 0, 0, 0.5], ["Te", "8i", 0.2464, 0.2464, 0.3682]], "relaxed_in": "r²SCAN+rVV10", "starting_structure": "a calculated one from the Alexandria database"}, "ground_state": {"method": "r²SCAN+rVV10", "program": "our DFT code", "energy_above_hull_meV_per_atom": 30, "magnetic_order": "ferromagnetic"}, "notes_on_the_results": {"notes": ["Part of Al 3p lies far down, among the s bands, which pull its lower mark down to −11.4 eV, and can pull its centre too, which comes out at −5.12 eV, so neither is given as a value.", "Within 1.5 eV of the Fermi level the density of states, per eV and atom and averaged over about 0.1 eV, is highest (1.15) at −1.30 eV. Unaveraged, it is under 0.002, as in a gap or a very light band, from about +0.77 to +1.32 eV."]}, "run_times": {"this_property": ["Our DFT code, r²SCAN+rVV10 single point with density of states (8 atoms, 7×7×7 k-mesh, 12×12×12 k-mesh for the density of states, spin-polarised): 87 s on 16 vCPUs (AMD EPYC)."]}}